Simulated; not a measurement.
{"formula": "La5Si2Bi", "space_group": "I4/mcm", "property": "magnetic ground state among collinear orders", "method": {"name": "r²SCAN", "program": "dft", "known_error": "On metals with no moment on V to Ni or in an f shell in our tests, it told rightly whether a magnet has a net moment or is an antiferromagnet in 4 of 7, gave moments to 7 of 18 that have no magnetic order, and made weak magnets' moments several times too large. Its competing phases and elements may have used any of our builds. Put on one zero, their energies agreed within 0.13 meV per atom in nine of ten, but about one magnetic run in fifty ended in another state."}, "notes": ["The moments are spins alone, and a site's is that within a sphere whose radius is about 0.4 of its atom's shortest bond.", "A label such as La1 counts that element's sites, in the structure's order.", "The values with spin–orbit coupling rest on a further run, with no atom moved and the spins started along c. All the others leave it out.", "The polarisation is averaged over about 0.1 eV.", "r²SCAN can give a metal moments that are too large, or that the real one lacks, and can choose the wrong order."], "caution": "Some of these results are doubtful; see the notes after them.", "values": {"magnetic_order": "ferromagnetic", "kind_of_order_is_decided_in_this_method": true, "net_moment_μB_per_formula_unit": 2.11, "magnetisation_T": 0.099, "site_moments_μB": {"La1": 0.53, "La2": 0.14, "Bi": -0.03}, "spin_polarisation_at_fermi_level_percent": 36, "with_spin_orbit": {"sizes_of_spin_moments_μB": {"La": {"from": 0.19, "to": 0.48}}, "net_spin_moment_μB_per_formula_unit": 2.83}, "without_it_on_the_same_k_points": {"sizes_of_spin_moments_μB": {"La": {"from": 0.14, "to": 0.53}}, "net_spin_moment_μB_per_formula_unit": 2.17}, "list_of_orders": [{"order": "parallel spins", "energy_meV_per_magnetic_atom": 0}, {"order": "spins opposed in all of the La2–La2 pairs at 3.84 Å, none at 3.97 Å, all at 4.41 Å, none of the La1–La1 pairs at 5.75 Å and half at 7.47 Å", "energy_meV_per_magnetic_atom": 16.0}, {"order": "spins opposed in all of the La2–La2 pairs at 3.84 Å, none at 3.97 Å, all at 4.41 Å, none of the La1–La1 pairs at 5.75 Å and all at 7.47 Å", "energy_meV_per_magnetic_atom": 46}]}, "structure": {"cell": {"a": 8.139, "c": 14.941}, "sites": [["La", "4c", 0, 0, 0], ["La", "16l", 0.1723, 0.6723, 0.1362], ["Si", "8h", 0.3854, 0.8854, 0], ["Bi", "4a", 0, 0, 0.25]], "relaxed_in": "r²SCAN", "starting_structure": "a calculated one from the Alexandria database"}, "ground_state": {"method": "r²SCAN", "program": "dft", "energy_above_hull_meV_per_atom": 16}, "notes_on_the_results": {"notes": ["By their coarse meshes of k-points, the list's energies can be several meV off.", "Started from a learned potential's guess instead, DFT relaxes the crystal into another form, with space group I4/mcm and 31.46 Å³ per atom, which is 10 meV per atom lower. That form is ferromagnetic, with moments of up to 0.28 μB within atomic spheres.", "Another structure of this formula, one from Alexandria in space group I4/mcm too but with its atoms arranged differently, lies 10 meV per atom below the crystal.", "This is the lowest state found from nine collinear starts. The list's distances and energies, per magnetic atom, are from rougher runs with fewer k-points, on the structure relaxed from parallel spins. With the two compared states relaxed and with the full k-points, the best other state lies 13.7 meV per magnetic atom higher. Most of the moment lies outside the spheres of the atoms that count as magnetic, so these energies aren't couplings between those atoms' spins. The best other state turns over less often than the simplest orders do, as with two layers up and two down, or unevenly, as with one spin in four. Against parallel spins, the lowest of the simplest lies at +43 meV per magnetic atom with the full k-points. The list leaves out further states, from +73 up. The atoms that count as magnetic here are 1/5 of the La.", "Spin–orbit coupling takes the ground state's density of states at the Fermi level from 0.67 to 0.95 per eV per atom. So large a change may come from a sharp peak, and is then unreliable."]}}